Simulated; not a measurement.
{"formula": "Hg2ZnS3", "space_group": "Cmc2_1", "property": "point defect", "of": {"defect": "Zn on Hg's site"}, "method": {"name": "DD-RSH-CAM supercell at one k-point, with the atoms held where r²SCAN left them after a search in PBEsol, and corrected for its size", "program": "VASP 6.6.1, with our DFT code for the band gap and the permittivities, and pydefect 0.10.1 for the correction", "known_error": "This sort of defect wasn't checked systematically, but donors' levels deeper than 0.1 eV were 0.4 eV from measured ones on average, and anion vacancies' 0.2 eV."}, "notes": ["Charges from +2 to −2 were calculated, in a supercell of 48 atoms whose images lie 9.7 Å apart. There, at one mean-value k-point, away from Γ, VASP relaxed 17 defect structures with PBEsol, and then, with r²SCAN, the best at each charge that the defect held. A relaxation stops, often at its first step in the second functional, once it is predicted to gain under 4 meV more in the first or 8 meV in the second, and that gain is counted. One that runs out of steps may have up to 50 meV left. The size correction (after Kumagai and Oba) uses a static permittivity of 15.1 to 16.4 by axis.", "An electron that might trap itself beside it wasn't sought. Only the nearest neighbours are listed, so longer bonds may be left out."], "caution": "The crystal's structure or ground state is in some doubt; see the notes after the results.", "structure": {"cell": {"a": 12.163, "b": 7.035, "c": 6.626}, "sites": [["Hg", "8b", 0.1621, 0.1712, 0], ["Zn", "4a", 0, 0.3397, 0.4985], ["S", "4a", 0, 0.3579, 0.8524], ["S", "8b", 0.1558, 0.1774, 0.3876]], "relaxed_in": "r²SCAN", "starting_structure": "a calculated one from the Alexandria database"}, "values": {"host_band_gap_eV": 1.59, "stable_charges": [0], "transition_levels": []}, "ground_state": {"method": "r²SCAN", "program": "our DFT code", "energy_above_hull_meV_per_atom": 27, "magnetic_order": "none"}, "notes_on_the_results": {"notes": ["VASP then ran DD-RSH-CAM on two of the defect's structures and on the perfect cell, with the atoms held. Those are the states that were stable in r²SCAN or might become so, and the hybrid hasn't tested any other charge. The valence-band top is the perfect cell's highest level, moved by r²SCAN's step from its k-point to the true top, and the gap of 1.6 eV is DD-RSH-CAM's by our DFT code. These values leave out spin–orbit coupling, which narrows the ground state's gap by 0.02 eV. DD-RSH-CAM's share of exact exchange falls from 100% at short range to 13% at long range, which is the inverse of the crystal's electronic permittivity, and is half way between at 0.4 Å.", "The defect is neutral at every Fermi level, with no level found in the gap. No positive state was found to be stable in the gap (though the crossing (+2/0) lies only 0.11 eV inside the valence band). No negative state was found to be stable in the gap.", "Counting from the valence-band top, the study from r²SCAN's energies, in HSE06's gap of 1.3 eV, has no level in the gap.", "At a charge of 0, it has 4 S at 2.38 Å, where Hg had 4 S at 2.57 Å.", "The remaining notes are on the crystal's structure and ground state.", "Without spin–orbit coupling, a narrow gap in r²SCAN of a compound of Sb, Te, Hg or Tl can be too wide as well as too narrow."]}, "run_times": {"this_property": ["Our DFT code, r²SCAN DFPT permittivity and Born charges with their ground state (12 atoms, 126 k-points, further k-points of its own for the field's response): 79 s on 16 vCPUs (AMD EPYC).", "Our DFT code, RPA@r²SCAN dielectric matrix at one q-point with its ground state (12 atoms, 4 k-points, 1,182 empty bands, 150 eV screening cutoff): 38 s on 16 vCPUs (AMD EPYC).", "Our DFT code, DD-RSH-CAM single point (12 atoms, 64 k-points): 2.0 min on 16 vCPUs (AMD EPYC).", "Our DFT code, r²SCAN single point (12 atoms, 36 k-points): 11 s on 4 vCPUs (AMD EPYC).", "Our DFT code, HSE06 single point (12 atoms, 64 k-points): 1.7 min on 16 vCPUs (AMD EPYC).", "Our DFT code, r²SCAN single point with band energies (12 atoms, 64 k-points, bands at 4 k-points): 15 s on 4 vCPUs (AMD EPYC).", "Our DFT code, r²SCAN DFPT Γ-point phonons, permittivity and Born charges with their ground state (12 atoms, 126 k-points, further k-points of its own for the field's response): 1.8 min on 16 vCPUs (AMD EPYC).", "pydefect, finite-size charge corrections, 15 runs: 1 to 2 s each on 4 vCPUs, summing to 28 s.", "Its runs, timed or not, include those on the perfect crystal, and the semilocal search for the defect's structures."]}}